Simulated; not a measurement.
{"formula": "Hf6C3O2N", "space_group": "C2/m", "property": "optical response and colour of a metal", "method": {"name": "r²SCAN", "program": "dft", "known_error": "In our tests on 21 metals, its reflectance near 633 nm missed the measured one by 4 percentage points in the median, but by 19 to 28 in copper, TiN and AuAl₂, and in an earlier test by 38 in VN."}, "notes": ["The spectrum is that of independent particles, without local fields or spin–orbit coupling. The free electrons' damping isn't calculated, but taken as 0.1 eV. The transitions between bands are smeared by 0.1 eV, and their lifetimes, which would smooth peaks and dips, are left out.", "A reflectance is a flat surface's at normal incidence, and the colour is that of its mirror reflection in daylight. They and ε are means over polarisations. The film is free-standing and has that mean ε, and the sunlight is AM1.5G. The sphere is far smaller than the wavelength, and a value for a range is a mean over photon energy.", "The lowest plasmon is taken as the first energy at which ε₁ rises through zero with an ε₂ under 2, or under 5 if that zero is sharp. The strongest peak of energy loss can lie far higher. Over 8 eV ε₁ often grazes zero, so the plasmon can be many eV wide, and another zero could have counted. Its energy hasn't been tested against measurement."], "values": {"unscreened_plasma_energy_of_free_electrons_eV": 4.98, "least_unscreened_plasma_energy_over_polarisations_eV": 3.79, "polarisation_of_plasmon_and_onset": "in the direction in which the crystal conducts best", "lowest_plasmon_eV": 19.19, "interband_onset_eV": null, "reflectance_percent": {"450 nm": 39, "550 nm": 69, "633 nm": 71, "650 nm": 72}, "permittivity_at_633_nm": {"ε1": -8.4, "ε2": 10}, "interband_ε2": {"0.5 eV": 80, "0.75 eV": 63, "1 eV": 31, "1.25 eV": 16, "1.5 eV": 12, "2 eV": 9.7, "3 eV": 3.5, "5 eV": 5.2}, "plasmonic_quality_−ε1/ε2_at_633_nm": 0.81, "colour_CIELAB": {"L*": 86, "a*": -6, "b*": 26, "C*": 27}, "sunlight_absorbed_by_an_opaque_piece_percent": 33, "daylight_through_a_10_nm_film_percent": 47, "width_of_hyperbolic_range_eV": 0.0, "absorption_of_a_small_sphere_in_water_um2_per_um3": {"400 to 700 nm": 40, "700 to 1350 nm": 4.1}, "mean_interband_ε2_from_800_to_2500_nm": 37}, "structure": {"cell": {"a": 5.62, "b": 9.741, "c": 5.648, "beta": 109.44}, "sites": [["Hf", "4i", 0.2655, 0, 0.7623], ["Hf", "8j", 0.2498, 0.1613, 0.2322], ["C", "2a", 0, 0, 0], ["C", "4g", 0, 0.3324, 0], ["O", "4h", 0, 0.1665, 0.5], ["N", "2d", 0, 0.5, 0.5]], "relaxed_in": "r²SCAN", "starting_structure": "a calculated one from the Alexandria database"}, "ground_state": {"method": "r²SCAN", "program": "dft", "energy_above_hull_meV_per_atom": 70, "magnetic_order": "none"}, "notes_on_the_results": {"notes": ["The free electrons' plasma energy is 4.98 eV (5.6 along b, 5.4 perpendicular to the bc plane and 3.8 along c). The plasmon is given for light polarised in the direction in which the crystal conducts best. That polarisation's ε₁ first rises through zero at 2.96 eV, but with an ε₂ of 2.9 that is too damped to count as a plasmon. With such a loss a zero counts only if its width is under a fifth of its energy, and this one's width is 0.89 eV. The lowest zero that is sharp, or has little loss, is the plasmon at 19.19 eV.", "For light polarised in the direction in which the crystal conducts best, the ε₂ of the transitions between bands is already over 1 at 0.3 eV, the lowest energy that is looked at, so no onset is given. A clear window, in which it stays under 1 just above the plasmon, is looked for only where the plasmon lies under 5 eV.", "At 633 nm, by axis, ε is −12 + 5.8i along a, −11 + 5.7i along b and −1.6 + 19i perpendicular to the ab plane. Depending on the polarisation, the reflectance runs from 55 to 80%, a contrast of 26 points by the unrounded values.", "Between 0.5 and 5 eV, a small sphere of it in water absorbs with its most prominent peak at 2.56 eV, where its cross-section for each volume is 76 μm² per μm³ and ε is −3.2 + 2.8i for the polarisation that absorbs most. The sphere's plasmon needs ε₁ near −3.5 and a small ε₂.", "From 1.18 eV to 1.86 eV, ε₁ is negative for one polarisation and positive for another, and that is the widest of several such stretches. But to count as hyperbolic it has to be larger in size than ε₂ in both, and no such range is 0.05 eV wide. Within that stretch it comes nearest at 1.50 eV, where ε is −24 + 9.7i along b and 6.2 + 17i perpendicular to the ab plane."]}, "run_times": {"this_property": ["r²SCAN single point with independent-particle optics (12 atoms, 8×8×8 k-mesh, 172 bands, k·p interpolation between the k-points): 83 s on 16 vCPUs (Intel Xeon)."]}}